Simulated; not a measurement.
{"formula": "SrTm2S4", "space_group": "Pnma", "property": "band gap", "method": {"name": "HSE06, without phonons or spin–orbit coupling", "program": "our DFT code", "known_error": "In our tests on six semiconductors with 4f electrons in the core, HSE06's gap was narrower than the measured one, mostly an edge of absorption, by 0.35 eV on average and by up to 0.6."}, "notes": ["Real 4f levels can lie within the gap, and absorb light below it.", "The remaining notes are on the crystal's structure and ground state.", "Tm is calculated as trivalent, with its 4f electrons held in the core, so their moment and levels are left out. Its PAW file is pslibrary's, regenerated with an added f projector that was set by agreement with VASP.", "Tm's empty 4f level may really lie below the conduction band, and narrow the gap."], "values": {"band_gap_eV": 2.73, "gap_type": "direct", "valence_top_at": "Γ", "conduction_bottom_at": "Γ", "least_direct_gap_eV": 2.73}, "structure": {"cell": {"a": 11.948, "b": 3.932, "c": 14.167}, "sites": [["Sr", "4c", 0.2409, 0.25, 0.163], ["Tm", "4c", 0.0639, 0.25, 0.3894], ["Tm", "4c", 0.082, 0.25, 0.9001], ["S", "4c", 0.0869, 0.25, 0.5769], ["S", "4c", 0.2944, 0.25, 0.8302], ["S", "4c", 0.373, 0.25, 0.5276], ["S", "4c", 0.4745, 0.25, 0.2841]], "relaxed_in": "r²SCAN", "starting_structure": "a calculated one from the Materials Project"}, "ground_state": {"method": "r²SCAN", "program": "our DFT code", "energy_above_hull_meV_per_atom": 0, "band_gap_eV": 2.21, "magnetic_order_without_4f_moments": "none"}, "run_times": {"this_property": ["Our DFT code, HSE06 single point with band energies (28 atoms, 12 k-points, bands at 2 k-points): 2.6 min on 32 vCPUs (AMD EPYC)."]}}